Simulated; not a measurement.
{"formula": "TiMoAl6", "space_group": "P4/mmm", "property": "barrier to an atom's migration", "of": {"atom": "Al", "mechanism": "interstitial", "path": "the easiest that leads in all three directions"}, "method": {"name": "r²SCAN in a supercell, on paths from nudged elastic bands in the learned potential PET-MAD", "program": "The DFT code, with UPET 0.3.1 and ASE 3.30 for the paths", "known_error": ""}, "notes": ["The barrier is the least energy, above the lowest form of one isolated interstitial, at which the hops that were found join into one network in three directions. The energy to make the interstitial, its binding to other defects, and zero-point motion are left out.", "The supercell has 64 atoms and repeats every 10.7 Å, with the crystal's lattice held. The interstitial is neutral, since the crystal is a metal.", "The potential's own figures, the hops' lengths and the size corrections come from structures that the learned potential PET-MAD relaxed and DFT didn't. The potential was trained on r²SCAN.", "Each energy has its own size correction, for the strain between the defect and its periodic copies, which the potential finds in a cell of 320 atoms.", "Within one search, any second potential only recalculates the energies, with no atom moved, and its figures aren't given here.", "An element's sites are numbered in the order in which the structure lists them.", "The search follows a limited number of forms and hops, and can miss a lower path.", "Fixed settings of the search for hops, unless a run says otherwise: BFGS relaxes the defect's forms to 0.015 eV/Å or for 150 steps, whichever comes first. Each hop is first relaxed halfway along, in up to 5 of the roomiest ways past the atoms in between. Only hops that may bear on a barrier, and a few more, get a band, by one of those ways. Another way gets one only if its middle lies below that band's top, so a lower way can be missed. A band starts with 5 to 9 images between its ends, and has springs of 1 eV/Å² and the improved tangent. FIRE moves it to 0.3 eV/Å or for 25 steps, and then, with its top image climbing and looser limits for the others, to 0.04 eV/Å or for 80 steps. A band that passes a resting place is split there. A top image that hasn't settled is then moved on its own, by BFGS. A hop is given up if its ends relax to other places, if over 0.12 eV/Å is left on its top image, or if an atom jumps over 2.2 Å between images. In a larger cell BFGS relaxes each form and saddle to 0.01 eV/Å or for 110 steps, with a saddle kept from moving along its unstable mode, or along its band if none is found. It counts as lost there if its fastest atom's distance to one of its 4 nearest neighbours changes by over 0.3 Å. Any band still running 120 minutes into the search is stopped, and so is any relaxation at 180 minutes.", "Fixed settings of the denser bands in PET-MAD: up to 12 hops that still have no saddle, and may decide the easiest path or the barrier that was asked for, get such bands from two starts, and keep the lower. Those have 7 to 35 images between their ends, whatever number the run has set, and springs of 5 eV/Å². FIRE moves them whole for up to 250 steps, and only then do their top images climb, by BFGS. They are given up 220 minutes into the search, and in this potential the search's other two limits on time are 180 minutes longer than usual.", "Fixed settings of DFT's correction of a hop: it takes up to 10 quasi-Newton steps, which start from the potential's force constants and move no atom over 0.2 Å. They end once the next is predicted to change the energy by under 0.02 eV, or 0.06 after the last that is allowed, and that change is added. A saddle whose first forces reach 0.15 eV/Å (rms) is also tested by a step off it, if any step is left."], "values": {"barrier_in_all_three_directions_eV": 1.55, "hops_calculated_in_DFT": [{"between": "form B and form A", "atoms_move_by_Å": [2.1, 2.07, 1.14, 1.11], "saddle_above_the_lowest_form_eV": 1.55}, {"between": "form B and form A", "atoms_move_in_step": false, "atoms_move_by_Å": [3.21, 1.14, 1.11], "saddle_above_the_lowest_form_eV": 1.67}], "energy_above_the_lowest_form_eV": {"form B": 0.0, "form A": 0.04, "the form that turned up along a path": 0.08}, "neighbours_of_the_atom_that_moves_farthest": {"at_the_limiting_saddle": "4 Al at 2.28 to 2.54 Å and 2 Mo at 2.56 to 2.66 Å", "nearest_other_atom_there": "Al at 2.68 Å", "nearest_Al_when_it_is_on_its_lattice_site": "8 at 2.68 to 2.84 Å"}, "size_correction_in_the_barrier_eV": -0.19, "by_the_learned_potential_alone": {"barrier_in_all_three_directions_eV": null, "energies_along_the_limiting_hop_without_size_correction_eV": [0.11, 0.34, 1.29, 1.84, 1.4, 0.43, 0.11], "limiting_hop_bows_by_Å": 0.0}}, "structure": {"cell": {"a": 3.795, "c": 8.414}, "sites": [["Ti", "1a", 0, 0, 0], ["Mo", "1d", 0.5, 0.5, 0.5], ["Al", "1b", 0, 0, 0.5], ["Al", "1c", 0.5, 0.5, 0], ["Al", "4i", 0, 0.5, 0.2482]], "relaxed_in": "r²SCAN", "starting_structure": "a calculated one from the Materials Project"}, "ground_state": {"method": "r²SCAN", "program": "dft", "energy_above_hull_meV_per_atom": 0, "magnetic_order": "none"}, "notes_on_the_results": {"notes": ["As the potential relaxes it, without DFT, the interstitial can rest in several forms. The lowest turned up only along one of the paths, and is a pair of Al atoms 2.29 Å apart, in place of one on a site of Al2. Form A, which is 0.03 eV higher, is a pair of Al atoms 2.29 Å apart, in place of one on a site of Al1. Form B, which is 0.01 eV higher, is a pair of Al atoms 2.28 Å apart, in place of one on a site of Al2.", "On the potential's interstitial and saddle, r²SCAN found forces of 0.23 eV/Å (rms). Relaxing them in r²SCAN moved atoms by up to 0.25 Å. That took 6 steps for the interstitial and 4 steps for the saddle.", "Of 4 candidate hops, the potential has a finished band for each. With no correction for the cell's size, it has the limiting hop's top at 1.84 eV. The lowest hops that this calculation left to the potential are one from form B to form B, in which 4 atoms move together, by 2.11, 2.10, 1.11 and 1.11 Å, with its top at 0.82 eV; one from form A to form A, in which 4 atoms move together, by 2.16, 2.10, 1.14 and 1.14 Å, at 1.38 eV.", "The easiest path, which crosses the crystal in the ab plane, takes 0.92 eV without a size correction, by a calculation that rests partly on structures which only the potential relaxed.", "The potential's own barrier has no value, since the top of a hop that may decide the barrier changes from 0.76 to 0.57 eV between supercells of 64 and 320 atoms. Taken as they stand, its energies give 1.59 eV."]}, "run_times": {"this_property": ["The learned potential PET-MAD, relaxations and nudged elastic bands for an interstitial's hops, then single points of the smaller cell in PET-OMat (65 atoms, at least 4 paths, minima and saddles relaxed again with 321 atoms): 2.8 h on 16 vCPUs (AMD EPYC).", "The learned potential PET-MAD, finite-difference Hessian to precondition DFT's steps, 5 runs (65 atoms): 50 to 83 s each on 4 vCPUs (AMD EPYC), summing to 5.9 min.", "r²SCAN single point, 24 runs (65 atoms, 75 k-points): 46 s to 3.5 min each on 16 vCPUs, summing to 48 min.", "Together these used 58 vCPU-hours."]}}